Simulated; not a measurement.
{"material": "amorphous As₃₈Ge₂₇Se₃₅", "nominal_atomic_percent": {"As": 38.0, "Ge": 27.0, "Se": 35.0}, "how_its_cells_were_made": "A learned potential (a NEP) cooled 6 melts of about 100 atoms (starting temperature 1200 K) at 0.7 K/ps, under 0.3 GPa, and another, PET-MAD, annealed them. VASP, in r²SCAN+rVV10 without spin, then relaxed each glass's atoms and volume at 0 K. The melts were cooled under a load, which was chosen to bring six trial glasses near their measured densities. So fast a quench leaves more disorder than a real glass has, and the composition may really crystallise or unmix.", "cells": 6, "density": {"method": "The volume that VASP's r²SCAN+rVV10 gave after the learned potential's quench.", "known_error": "It was about 4% under the measured density in 32 chalcogenide glasses and films.", "g_per_cm3": 4.66}, "thermal_conductivity": {"method": "Calculated by the harmonic theory of Allen and Feldman, in r²SCAN+rVV10 without spin, by our plane-wave PAW DFT code. That relaxed each cell's atoms again at its volume, to 0.003 eV/Å, and found its force constants by perturbation theory, at 300 eV and Γ. They were interpolated to 4×4×4 wavevectors, with the long-ranged forces of the Born charges. Those forces are left out in cell 6, where the filled and empty levels at that k-point, which may be a defect's, lie within 0.5 eV, and the levels there are smeared by 0.05 eV. A mode's diffusivity sums its couplings to the others by the heat flux, and we gave that sum's delta function a Gaussian's standard deviation of 0.45 to 0.47 meV, which is four spacings of the lower half of the modes. The modes have Bose–Einstein statistics, and the structure is frozen at every temperature. Anharmonicity, the long free paths of sound waves, any electrons' heat and a film's interfaces are left out.", "known_error": "It usually reads low, and it failed its check on changes. For about 35 chalcogenide glasses and films at room temperature, it gave a median of about 0.75 of the measured value, and 0.6 to 1.15 for eight in ten. Most bulk selenides read about 0.7, as did Ge₂Sb₂Te₅, the best-measured film, while one laboratory's films and two Te-rich glasses mostly read high. It followed the changes among bulk Ge–Ga–Se glasses, but among like tellurides it did worse than assuming none. Other temperatures are unchecked, and many such glasses soften or crystallise below 600 K.", "numerical_tests": "In tests on about ten chalcogenide cells, another k-point moved the value at 300 K by up to 4%, and the recommended 500 eV by about 1% at most. Leaving out the Born charges' forces lowered it by 2 to 6%. VASP's force constants, with our own sum, gave 7% more in one cell. Twice the atoms moved GeSe₂'s by −1 ± 3%.", "at_300_k_w_per_m_k": 0.167, "its_standard_error_over_the_cells": 0.004, "by_cell_at_300_k_w_per_m_k": {"1": 0.184, "2": 0.161, "3": 0.166, "4": 0.159, "5": 0.166, "6": 0.167}, "thermal_diffusivity_at_300_k_mm2_per_s": 0.115, "by_temperature_w_per_m_k": {"100 K": 0.148, "150 K": 0.159, "200 K": 0.163, "250 K": 0.166, "300 K": 0.167, "400 K": 0.168, "500 K": 0.169, "600 K": 0.169}}, "minimum_thermal_conductivity": {"method": "Cahill and Pohl's formula, for comparison, with the speeds of sound from Voigt's averages of VASP's r²SCAN+rVV10 elastic constants. For those a learned potential proposed how the ions follow a strain.", "known_error": "It reads high. For about 35 chalcogenides, the value at 300 K was a median 1.3 times the measured one, and 1.1 to 2.1 for eight in ten. Such cells' Young's moduli average about 14% under the measured ones, so the speeds are probably a little low.", "longitudinal_and_transverse_speeds_km_per_s": [2.66, 1.49], "at_300_k_w_per_m_k": 0.34, "at_high_temperature_w_per_m_k": 0.35}, "thermodynamics": {"method": "Our harmonic sums over the same r²SCAN+rVV10 modes of our DFT code, at constant volume.", "known_error": "They weren't checked against measurements. They leave out anharmonicity, expansion, the glass transition and the configurational entropy.", "heat_capacity_j_per_g_k": {"100 K": 0.22, "150 K": 0.268, "200 K": 0.291, "250 K": 0.304, "300 K": 0.311, "400 K": 0.319, "500 K": 0.323, "600 K": 0.325}, "vibrational_entropy_at_300_k_j_per_k_and_mole_of_atoms": 38.5, "zero_point_energy_mev_per_atom": 28.5}, "vibrations": {"method": "Our sums over the same harmonic r²SCAN+rVV10 modes and Allen–Feldman diffusivities of our DFT code, with the cells pooled. A participation ratio is 1 where all atoms share a mode's energy equally.", "known_error": "They weren't checked against measurements. In four cells of various glasses, VASP's wavenumbers agreed within about 5 cm⁻¹ (root mean square). So small a cell describes the lowest band poorly, and overstates a localised mode's participation ratio.", "columns": ["per cent of the modes", "their mean diffusivity in mm²/s", "per cent of the conductivity at 300 K", "their mean participation ratio at Γ", "per cent of the infrared intensity at Γ, by the Born charges of cells 1, 2, 3, 4 and 5"], "by_wavenumber_per_cm": {"0 to 20": [1.2, 0.693, 7.7, 0.29, 0.1], "20 to 40": [6.4, 0.334, 19.5, 0.46, 0.9], "40 to 60": [8.7, 0.248, 19.8, 0.46, 1.8], "60 to 80": [10.3, 0.186, 17.4, 0.47, 3.0], "80 to 100": [10.0, 0.145, 13.1, 0.46, 3.5], "100 to 120": [8.4, 0.109, 8.2, 0.44, 4.0], "120 to 140": [5.7, 0.075, 3.8, 0.34, 3.4], "140 to 160": [3.1, 0.025, 0.7, 0.14, 3.2], "160 to 180": [3.7, 0.024, 0.8, 0.15, 4.4], "180 to 200": [5.4, 0.025, 1.1, 0.14, 8.8], "200 to 220": [6.3, 0.021, 1.1, 0.14, 10.0], "220 to 240": [8.6, 0.024, 1.7, 0.17, 14.3], "240 to 260": [9.4, 0.032, 2.5, 0.22, 18.2], "260 to 280": [7.5, 0.032, 1.9, 0.17, 14.7], "280 to 300": [4.2, 0.017, 0.5, 0.1, 6.5], "300 to 320": [1.3, 0.009, 0.1, 0.06, 3.1], "320 to 340": [0.1, 0.0, 0.0, 0.03, 0.1]}}, "dielectric_response": {"method": "Perturbation theory in r²SCAN+rVV10 by our DFT code, on one shifted k-point, with the ions' part from the harmonic modes at Γ. One soft mode can dominate that part in a cell, so these are medians over cells 1, 2, 3, 4 and 5.", "known_error": "These weren't checked against measurements, and defect levels in a quenched cell's gap can inflate them. In 99 chalcogenide cells the electronic constant was a median 6% above that of a method in VASP, and the static one 9%. In cells 1, 2, 3, 4 and 5, the program warned that the k-points may be too few for this response.", "electronic_dielectric_constant": 10.2, "static_dielectric_constant": 14.0, "mean_born_charges_e": {"As": 0.02, "Ge": 1.99, "Se": -1.56}}, "run_times": ["r²SCAN+rVV10 relaxation, perturbation theory with a field and Allen–Feldman sums in our DFT code, 5 runs (100 atoms): 948 to 1,139 s each on 16 vCPUs (AMD EPYC).", "r²SCAN+rVV10 relaxation, perturbation theory and Allen–Feldman sums in our DFT code (100 atoms): 944 s on 16 vCPUs (AMD EPYC)."]}